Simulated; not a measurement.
{"formula": "Y5Rh4Zn", "space_group": "P4/mmm", "property": "plasma frequency and Fermi velocity", "method": {"name": "r²SCAN", "program": "The DFT code and BoltzTraP2 26.3.1", "known_error": "In our tests on 28 metals, its plasma frequencies missed the measured ones by 13% in the median and were mostly too high, most of all in the magnets Fe and FeSn, at 1.7 and 2.6 times the measured."}, "notes": ["BoltzTraP2 interpolated the bands from 11856 irreducible k-points. The sums over the Fermi surface are at 300 K, without spin–orbit coupling. The plasma frequency is Drude's, unscreened. All electrons are taken to have one mean free path λ, which isn't calculated. Correlations that make electrons heavier are left out."], "structure": {"cell": {"a": 3.439, "c": 17.289}, "sites": [["Y", "1a", 0, 0, 0], ["Y", "2g", 0, 0, 0.1968], ["Y", "2g", 0, 0, 0.3924], ["Rh", "2h", 0.5, 0.5, 0.0986], ["Rh", "2h", 0.5, 0.5, 0.2961], ["Zn", "1d", 0.5, 0.5, 0.5]], "relaxed_in": "r²SCAN", "starting_structure": "a calculated one from the Alexandria database"}, "values": {"plasma_frequency_eV": 3.79, "rms_fermi_velocity_1e5_m_per_s": 4.85, "resistivity_times_mean_free_path_1e-16_ohm_m2": 18.4, "lowest_plasma_frequency_eV": 3.14, "highest_plasma_frequency_eV": 4.07, "resistivity_times_mean_free_path_along_best_axis_1e-16_ohm_m2": 15.3, "resistivity_times_mean_free_path_along_worst_axis_1e-16_ohm_m2": 30.7}, "ground_state": {"method": "r²SCAN", "program": "dft", "energy_above_hull_meV_per_atom": 10, "magnetic_order": "none"}, "notes_on_the_results": {"notes": ["The plasma frequency is 4.07 eV in the ab plane and 3.14 along c, with a root mean square of 3.79. On their own k-mesh, these sums have 0.48 states per eV and atom at the Fermi level.", "The resistivity times λ is 15.3 × 10⁻¹⁶ Ω m² in the ab plane and 30.7 along c, with a harmonic mean of 18.4."]}, "run_times": {"this_property": ["r²SCAN single point with band energies (10 atoms, 256 k-points, bands at 56 k-points): 17 s on 4 vCPUs (AMD EPYC).", "r²SCAN single point with band energies, 25 runs (10 atoms, 256 k-points): from 9 s (bands at 126 k-points) to 35 s (bands at 1,186 k-points) on 16 vCPUs (AMD EPYC), summing to 10 min.", "BoltzTraP2, band interpolation and Boltzmann transport, 5 runs (10 atoms, 11 bands): from 7 s (275 irreducible k-points) to 24 s (1,680 irreducible k-points) on 4 vCPUs (AMD EPYC), summing to 58 s.", "BoltzTraP2, band interpolation and Boltzmann transport, 2 runs (10 atoms, 11 bands): 1.7 min (4,466 irreducible k-points) and 13 min (11,856 irreducible k-points) on 32 vCPUs (AMD EPYC).", "Together these used 11 vCPU-hours."]}}